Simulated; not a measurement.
{"formula": "CuSe2Br6", "space_group": "P-1", "property": "effective masses", "method": {"name": "r²SCAN+rVV10 without spin–orbit coupling or phonons, as the bare bands' conductivity masses, averaged over each edge's carriers at 300 K", "program": "The DFT code and BoltzTraP2 26.3.1", "known_error": "We have no test on magnets or on crystals of molecules, whose masses depend strongly on the functional, and whose real carriers often hop as small polarons."}, "notes": ["A carrier's mass is the harmonic mean over directions.", "The distance to the next band is the least at one k-point, among the states within 0.1 eV of the edge.", "The moments are held in their order, which a real crystal may have lost at 300 K. Another order, even of nearly the same energy, can halve or double a heavy mass.", "The remaining notes are on the crystal's structure and ground state.", "r²SCAN binds monovalent Cu in halides too weakly against divalent Cu and the metal, by 0.3 to 0.5 eV for each Cu atom in our tests against measurement. So it makes the real CuCl, CuBr and CuI unstable, and halides with less Cu too stable.", "A non-collinear magnetic order, of which none was calculated, may be lower.", "Without a U, the gap in r²SCAN+rVV10 of a compound with moments on an open d shell can be several times too narrow.", "r²SCAN+rVV10 can choose the wrong magnetic order, or give one to a crystal that really has none."], "caution": "Some of these results are doubtful; see the notes after them.", "values": {"electron_mass_mₑ": 2.8, "electron_masses_by_direction_mₑ": {"at 15° from [110]": 1.8, "at 5° from c": 3.2, "at 28° from [1−10]": 5.0}, "electron_density_of_states_mass_mₑ": 3.5, "effective_density_of_conduction_states_at_300_K_per_cm3": 1.6e+20, "distance_to_the_next_conduction_band_of_its_spin_eV": 0.92, "hole_mass_mₑ": 2.5, "hole_masses_by_direction_mₑ": {"at 5° from [111]": 1.2, "at 23° from a": 3.3, "at 13° from [1−11]": 12}, "hole_density_of_states_mass_mₑ": 4.7, "effective_density_of_valence_states_at_300_K_per_cm3": 2.6e+20, "distance_to_the_next_valence_band_of_its_spin_eV": 0.52}, "structure": {"cell": {"a": 4.057, "b": 7.677, "c": 8.883, "alpha": 103.8, "beta": 101.64, "gamma": 90.94}, "sites": [["Cu", "1a", 0, 0, 0], ["Se", "2i", 0.3345, 0.2269, 0.2238], ["Br", "2i", 0.075, 0.4934, 0.2063], ["Br", "2i", 0.2315, 0.1926, 0.4645], ["Br", "2i", 0.3342, 0.1462, 0.8652]], "relaxed_in": "r²SCAN+rVV10", "starting_structure": "a calculated one, made by putting other elements into a structure from the Materials Project or the Crystallography Open Database and relaxing it with the learned potential PET-OMat"}, "ground_state": {"method": "r²SCAN+rVV10", "program": "dft", "energy_above_hull_meV_per_atom": 24, "magnetic_order": "antiferromagnetic"}, "notes_on_the_results": {"notes": ["The gap of these bands, 0.45 eV, is well under HSE06's, 1.43, but HSE06 can overstate the gaps of such compounds, so either may be the nearer.", "The magnetic cell is twice as large as the crystal's primitive cell. That folds the bands, so the next band can be the same one, brought from another wavevector.", "The remaining notes are on the crystal's structure and ground state.", "The crystal's relaxation moved far from the starting structure."]}, "run_times": {"this_property": ["r²SCAN+rVV10 single point with band energies, 6 runs (18 atoms, 96 k-points, spin-polarised): from 28 s (bands at 2 k-points) to 2.7 min (bands at 320 k-points) on 16 vCPUs (Intel Xeon), summing to 9.9 min.", "BoltzTraP2, band interpolation and Boltzmann transport (18 atoms, 4 bands, 564 irreducible k-points): 5 s on 4 vCPUs (AMD EPYC).", "Together these used 2.7 vCPU-hours."]}}